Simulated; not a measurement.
{"formula": "Ba3Au2Sn4", "space_group": "C2/m", "property": "electric field gradients and quadrupole couplings", "method": {"name": "r²SCAN", "program": "dft", "known_error": "These runs use's own PAW data, which differ from the ground state's."}, "notes": ["The gradients are for atoms at rest. Vzz is the tensor's principal value of largest size. A coupling is the size of eQVzz/h, for the isotope's tabulated quadrupole moment Q (Stone, IAEA, INDC(NDS)-0833, 2021). A site's number counts its element's sites in the structure's order.", "Spin–orbit coupling is left out, which can move the gradients at and beside Au and Sn. In our tests it moved some heavy elements' by next to nothing, and Bi's in Bi₂Se₃ by over half.", "At Ba1, Ba2, Sn1 and Sn2, a coarser mesh of k-points may change the gradient by up to a quarter, or by 0.04 × 10²¹ V/m² where it is small."], "caution": "Some of these results are doubtful; see the notes after them.", "values": {"sites": {"Ba1": {"Vzz_1e21_V_per_m2": -2.46, "asymmetry": 0.32, "isotope": "137Ba", "quadrupole_coupling_size_MHz": 14.0, "highest_NQR_line_MHz": 7.14}, "Ba2": {"Vzz_1e21_V_per_m2": -2.0, "asymmetry": 0.62, "isotope": "137Ba", "quadrupole_coupling_size_MHz": 11.4, "highest_NQR_line_MHz": 6.07}, "Au": {"Vzz_1e21_V_per_m2": 27.3, "asymmetry": 0.12, "Vzz_axis": "at 89° to its shortest bond (to Sn)", "isotope": "197Au", "quadrupole_coupling_size_MHz": 362, "highest_NQR_line_MHz": 181}, "Sn1": {"Vzz_1e21_V_per_m2": 8.33, "asymmetry": 0.29}, "Sn2": {"Vzz_1e21_V_per_m2": 11.7, "asymmetry": 0.99}}}, "structure": {"cell": {"a": 13.093, "b": 4.778, "c": 9.697, "beta": 98.08}, "sites": [["Ba", "2a", 0, 0, 0], ["Ba", "4i", 0.3343, 0, 0.3383], ["Au", "4i", 0.3949, 0, 0.7194], ["Sn", "4i", 0.0562, 0, 0.3833], ["Sn", "4i", 0.2762, 0, 0.928]], "relaxed_in": "r²SCAN", "starting_structure": "a calculated one from the Alexandria database"}, "ground_state": {"method": "r²SCAN", "program": "dft", "energy_above_hull_meV_per_atom": 4, "magnetic_order": "none"}, "notes_on_the_results": {"notes": ["By Löwdin's projections in the DFT code, Au's d orbitals hold 9.67 electrons, and dxy + dx²−y² − (dxz + dyz)/2 − dz² is −0.06, with z along the axis of Vzz. These counts move charge from anions to cations, so they compare only between sites with like neighbours, and to about 0.03 electron. A positive imbalance makes Vzz more positive, but uneven p orbitals, which aren't counted, often outweigh it.", "The gradient at Au is less sure than the known error says. Those of linear gold(I) were 11 to 38% too small, and those of square-planar gold(III) up to 1.9 mm/s off, most of all where the measured one is near zero.", "Where the asymmetry is near 1, Vzz's sign and axis say little.", "The remaining notes are on the crystal's structure and ground state.", "The crystal's relaxation moved far from the starting structure."]}, "run_times": {"this_property": ["r²SCAN single point with electric field gradients (9 atoms, 1,512 k-points): 81 s on 16 vCPUs (Intel Xeon).", "r²SCAN single point with electric field gradients on a coarser k-mesh as a check (9 atoms, 750 k-points): 78 s on 4 vCPUs (Intel Xeon).", "r²SCAN single point (9 atoms, 375 k-points): 21 s on 16 vCPUs (AMD EPYC).", "Together these used 32 vCPU-minutes."]}}